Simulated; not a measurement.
{"formula": "LiEuBi", "space_group": "Pnma", "property": "magnetic ground state among collinear orders", "method": {"name": "r²SCAN+rVV10", "program": "dft", "known_error": "On compounds whose moments are Eu's in our tests, it told rightly whether a magnet has a net moment or is an antiferromagnet in 40 of 65, gave a net moment to 25 of the 51 antiferromagnets, and gave moments to all 6 that have no magnetic order. Its competing phases and elements may have used one too. Put on one zero, their energies agreed within 0.13 meV per atom in nine of ten, but about one magnetic run in fifty ended in another state."}, "notes": ["The moments are spins alone, and a site's is that within a sphere whose radius is about 0.4 of its atom's shortest bond.", "The values with spin–orbit coupling rest on a further run, with no atom moved and the spins started along c. All the others leave it out.", "The polarisation is averaged over about 0.1 eV.", "r²SCAN can make the volume of a compound of divalent Eu 5% too small."], "caution": "Some of these results are doubtful; see the notes after them.", "values": {"magnetic_order": "ferromagnetic", "kind_of_order_is_decided_in_this_method": true, "net_moment_μB_per_formula_unit": 7.0, "magnetisation_T": 1.01, "site_moments_μB": {"Eu": 6.92, "Bi": -0.06}, "spin_polarisation_at_fermi_level_percent": 100, "whole_band_gap_of_the_insulating_spin_eV": 0.88, "with_spin_orbit": {"sizes_of_spin_moments_μB": {"Eu": 6.89}, "net_spin_moment_μB_per_formula_unit": 6.99}, "without_it_on_the_same_k_points": {"sizes_of_spin_moments_μB": {"Eu": 6.92}, "net_spin_moment_μB_per_formula_unit": 7.0}, "list_of_orders": [{"order": "parallel spins", "energy_meV_per_magnetic_atom": 0}, {"order": "spins opposed in none of the Eu–Eu pairs at 4.01 Å and all at 4.32 Å", "energy_meV_per_magnetic_atom": 7.6}, {"order": "spins opposed in none of the Eu–Eu pairs at 4.01 Å and half at 4.32 Å", "energy_meV_per_magnetic_atom": 7.9}, {"order": "spins opposed in half of the Eu–Eu pairs at 4.01 Å and none at 4.32 Å", "energy_meV_per_magnetic_atom": 8.5}, {"order": "spins opposed in all of the Eu–Eu pairs at 4.01 Å and none at 4.32 Å", "energy_meV_per_magnetic_atom": 13.3}]}, "structure": {"cell": {"a": 7.923, "b": 4.841, "c": 8.463}, "sites": [["Li", "4c", 0.164, 0.25, 0.077], ["Eu", "4c", 0.0038, 0.25, 0.7116], ["Bi", "4c", 0.2732, 0.25, 0.4078]], "relaxed_in": "r²SCAN+rVV10", "starting_structure": "a calculated one from the Materials Project"}, "ground_state": {"method": "r²SCAN+rVV10", "program": "dft", "energy_above_hull_meV_per_atom": 0}, "notes_on_the_results": {"notes": ["By their coarse meshes of k-points, the list's energies can be several meV off.", "This is the lowest state found from 11 collinear starts. The list's distances and energies, per Eu, are from rougher runs with fewer k-points, on the structure relaxed from parallel spins. With the full k-points, and relaxed only where that promised a gain, the best other state lies 7.7 meV per Eu higher. The list leaves out further states, from +12.1 up.", "It is a half-metal, with its gap in the minority spin. r²SCAN puts europium's filled 4f states too high, which often closes a gap, and then makes its magnetic order and spin polarisation unreliable. In that functional the crystal's electrons nearly fill whole bands, so the real one may well be a semiconductor.", "Spin–orbit coupling takes the ground state's density of states at the Fermi level from 0.11 to 0.42 per eV per atom.", "r²SCAN+rVV10 can choose the wrong magnetic order in a metal."]}}